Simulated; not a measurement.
{"fragment": "CO", "formula": "CO", "face": "NiAl(100)", "about": "Part of a network of reactions for the thermal atomic layer deposition of NiAl on itself. The slab was cut from the crystal at rev-vdW-DF2's lattice (a = 2.881 Å), and is 8.6 Å thick, with its lowest 57% of atoms held and Al outermost. In rev-vdW-DF2 its surface energy is 26% above that of the lowest face that was tried, (110), at chemical potentials midway between those of the film's equilibria with its two neighbouring solids. In rev-vdW-DF2's tests of this slab with Cl, CO and an adatom, a finer k-mesh than the energies' moved an energy of adsorption by up to 0.02 eV (1.4%), a wider cell (where the site was the same) by 0.007 eV (0.4%), and more held layers by 0.03 eV (1.9%), where the percentages are of those energies' mean size.", "method": "Plane-wave PAW DFT. rev-vdW-DF2 made the structures and vibrations, from starts that learned potentials proposed, and r²SCAN+rVV10, optB88-vdW and RPBE are single points on those structures. optB88-vdW is close kin to rev-vdW-DF2, so their agreement shows little, and RPBE has no dispersion, so it binds large fragments too weakly. A star marks what is adsorbed. Each fragment is alone in its cell on a clean face, where a film that grows is crowded and rough. Energies are electronic, with no zero-point energy unless they say so. The slab is Al48Ni36, with its lowest 48 atoms held, in a cell of 1.00 nm² by 25 Å, with a dipole correction. Its k-mesh is 2×2 shifted for structures and 3×3 shifted for energies, which are extrapolated from a Gaussian smearing of 0.2 eV. Each energy had a search for lower electronic states. rev-vdW-DF2's also tested for a magnet, and the other methods have spin only where it found one. Free molecules and solids were relaxed in rev-vdW-DF2 too, in cells and meshes of their own, and each method has one cutoff for them and the slab. Atoms count as bonded within 1.22 times the sum of their covalent radii plus 0.1 Å, and hollows of different stacking aren't told apart. Wavenumbers are with the slab held still, so by the reduced mass the stretch of a bond to one of its atoms is too low, by up to about half where that atom is much the lighter.", "search": "The learned potential PET-MAD relaxed 40 starts, which were made by docking it at random sites. It then tried 16 changes to the lowest. Another learned potential relaxed 48 more starts. DFT relaxed 2 of the proposed structures.", "known_errors": ["Against 9 binding energies of H, O and small molecules on Ru, Rh and Ir, derived from measurements, the mean absolute error was 0.33 eV (29% of the mean size) in rev-vdW-DF2, 0.49 (43%) in r²SCAN+rVV10, 0.33 (29%) in optB88-vdW and 0.29 (25%) in RPBE. In rev-vdW-DF2, all of them were too strong. RPBE's error is mostly that of NH₃ and two alkanes, which it binds too weakly or not at all. In rev-vdW-DF2, 7 differences between them of over 0.2 eV (0.61 on average) were 25% off, and 100% had the right sign. So rev-vdW-DF2 missed our pass mark (0.2 eV and 25%, with differences under 50% off and 85% right in sign). Trends between faces are barely tested. No measured case had a halogen, a precursor or a large ligand, or was on Mo or a compound.", "A random 75 early fragments were searched again, about three times as hard and from another seed. In rev-vdW-DF2 that found a state over 0.1 eV lower (3% of a mean formation energy) in 6 of them, by at most 0.8 eV. The larger ones among them had had about 50 to 65 starts on PET-MAD, where later ones have 112."], "adsorption_energy_eV": {"reaction": "CO(g) → CO*", "rev-vdW-DF2": -1.83, "r²SCAN+rVV10": -2.04, "optB88-vdW": -1.85, "RPBE": -1.1, "range": "0.94 eV, 55% of their mean size (0.21 eV without RPBE)", "signs": "agree"}, "formation_energy_eV": {"reaction": "CH4(g) + H2O(g) → CO* + 3 H2(g)", "rev-vdW-DF2": 0.92, "r²SCAN+rVV10": 1.03, "optB88-vdW": 0.78, "RPBE": 1.62, "range": "0.84 eV, 77% of their mean size (0.25 eV without RPBE)", "signs": "agree"}, "desorption": {"about": "Whole, by detailed balance with an ideal gas, assuming that every collision sticks with no barrier, on 15 sites a nm². It may react sooner. The adsorbate's atoms vibrate harmonically on a rigid slab, with imaginary modes and those under 50 cm⁻¹ raised to that, which understates the entropy of what is loosely bound.", "°C": [200, 300, 400], "rev-vdW-DF2_zero_point_change_on_adsorbing_eV": 0.05, "free_energy_of_adsorption_at_10_Pa_eV": {"rev-vdW-DF2": [-0.59, -0.34, -0.08], "r²SCAN+rVV10": [-0.8, -0.55, -0.29], "optB88-vdW": [-0.61, -0.35, -0.1], "RPBE": [0.13, 0.39, 0.65]}, "log10_rate_constant_per_s": {"rev-vdW-DF2": [-2.1, 1.2, 3.5], "r²SCAN+rVV10": [-4.4, -0.7, 1.9], "optB88-vdW": [-2.3, 1.0, 3.4], "RPBE": [5.6, 7.6, 8.9], "range": [10.0, 8.3, 7.0], "range_without_RPBE": [2.3, 1.9, 1.6]}}, "in_rev-vdW-DF2": {"bonded": "C to 4 Al and 1 Ni; O to 2 Al", "bonds_to_the_slab_Å": {"C1–Al(s)": [1.96, 1.96, 2.38, 2.38], "C1–Ni(s)": [2.17], "O2–Al(s)": [1.91, 1.91]}, "own_bonds_Å": {"C1–O2": 1.48}, "bader_charge_e": -2.64, "bader_charges_e": {"C1": -1.29, "O2": -1.35}, "work_function_eV": {"clean": 4.22, "with_it": 4.33}, "d_band_centre_of_the_bonded_atoms_when_clean_eV": -1.98, "largest_move_of_a_slab_atom_Å": 0.16, "wavenumbers_cm-1": "283 359 365 434 600 838", "poses_and_their_eV_above_it_on_the_structures_mesh": [["C to 4 Al and 1 Ni; O to 2 Al", 0.0], ["C to 1 Al", 0.74]], "structure_Å": "C1 0.00 0.00 0.63; O2 1.13 -0.75 1.23; Ni(s) 0.28 -0.19 -1.51; Al(s) -1.75 -0.63 0.02; Al(s) 0.75 -2.16 -0.01; Al(s) 2.28 0.14 -0.01; Al(s) -0.09 1.86 0.02"}, "run_times": ["a search for a fragment's poses with the learned potential PET-MAD (86 atoms): 147 s on 16 vCPUs (Intel Xeon).", "relaxations with a learned potential, and not DFT (86 atoms): 7 s on one shared H100.", "rev-vdW-DF2 relaxation of a slab, 3 runs (84 to 86 atoms): 45 to 454 s each on 16 vCPUs (AMD EPYC, Intel Xeon).", "rev-vdW-DF2 single point on a slab, with a search for lower electronic states, 3 runs (84 to 86 atoms): 25 to 1,142 s each on 16 vCPUs (AMD EPYC, Intel Xeon).", "r²SCAN+rVV10 single point on a slab, with a search for lower electronic states, 2 runs (84 to 86 atoms): 163 to 214 s each on 16 vCPUs (AMD EPYC, Intel Xeon).", "optB88-vdW single point on a slab, with a search for lower electronic states, 2 runs (84 to 86 atoms): 37 to 41 s each on 16 vCPUs (AMD EPYC).", "RPBE single point on a slab, with a search for lower electronic states, 2 runs (84 to 86 atoms): 31 to 58 s each on 16 vCPUs (AMD EPYC, Intel Xeon).", "rev-vdW-DF2 force constants of an adsorbate by finite differences in the DFT code (86 atoms): 214 s on 16 vCPUs (AMD EPYC)."]}